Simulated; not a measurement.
{"formula": "Ca2Fe2O5", "space_group": "Ima2", "property": "refractive index and optical absorption", "method": {"name": "r²SCAN+U by independent particles, moved to HSE06's gap, without excitons, local fields, phonons or spin–orbit coupling", "program": "dft", "known_error": "We have no test on magnets, and in our tests on 54 other crystals with direct gaps over 1.2 eV, it missed the refractive index measured below the gap by 3% on average."}, "notes": ["In a magnet one shift for all transitions is crude, and those within an ion's own shell, which colour many such crystals, are missing.", "The onsets share the error of HSE06's gap. In our tests on 44 magnetic insulators of 3d metals, HSE06 missed the measured gap, mostly an edge of absorption, by 0.7 eV on average, and was usually too wide.", "The remaining notes are on the crystal's structure and ground state.", "In our tests on oxides, the gap in r²SCAN with a U missed measured ones by 0.5 eV on average, and was about as often too wide as too narrow.", "r²SCAN+U can choose the wrong magnetic order, or give one to a crystal that really has none."], "structure": {"cell": {"a": 14.662, "b": 5.623, "c": 5.425}, "sites": [["Ca", "8c", 0.107, 0.0264, 0], ["Fe", "4a", 0, 0, 0.4863], ["Fe", "4b", 0.25, 0.5679, 0.0356], ["O", "4b", 0.25, 0.6236, 0.3852], ["O", "8c", 0.0158, 0.7455, 0.2377], ["O", "8c", 0.1405, 0.0738, 0.4543]], "relaxed_in": "r²SCAN+U (U = 2.5 eV on Fe)", "starting_structure": "a calculated one from the Materials Project"}, "values": {"refractive_index_at_long_wavelengths": 2.03, "electronic_permittivity": 4.13, "refractive_index_at_589_nm": 2.1, "refractive_index_at_589_nm_by_polarisation": {"along a": 2.13, "along b": 2.1, "along c": 2.08}, "birefringence_at_long_wavelengths": 0.038, "birefringence_at_589_nm": 0.043, "abbe_number": 19, "onset_of_direct_absorption_at_1_per_μm_eV": 3.6, "onset_above_band_gap_eV": 0.38, "onset_of_direct_absorption_at_10_per_μm_eV": 4.41, "direct_absorption_at_589_nm_per_μm": 0, "efficiency_of_an_ideal_solar_cell_0.5_μm_thick_by_direct_absorption_percent": 1.1}, "ground_state": {"method": "r²SCAN+U", "program": "dft", "energy_above_hull_meV_per_atom": 0, "magnetic_order": "antiferromagnetic"}, "notes_on_the_results": {"notes": ["Every transition is moved up by 1.03 eV, which makes the least direct gap 3.33 eV, as in HSE06. The band gap in HSE06 is 3.22 eV, and without phonons nothing is absorbed between the two.", "The transition across r²SCAN+U's least direct gap is forbidden or nearly so: its Kane energy 2|p|²/m is under 0.01 eV. The first transition at that point whose mean Kane energy is 1 eV or more lies 1.59 eV higher.", "Some polarisation reaches 1 per μm at 3.46 eV, and at 3.84 eV all of them do, a spread of 0.38 eV. By axis, it is first reached at 3.84 eV along a, 3.46 eV along b and 3.53 eV along c.", "Up to 10 eV, the mean ε₂, smoothed, has a peak of 6.6 at 5.3 eV."]}, "run_times": {"this_property": ["HSE06 single point with band energies (36 atoms, 18 k-points, bands at 6 k-points, spin-polarised): 1.9 min on 16 vCPUs (AMD EPYC).", "r²SCAN+U single point with independent-particle optics, 2 runs (36 atoms, 100 k-points, spin-polarised): 2.8 min (1 k-point for the optics, 130 empty bands) and 55 min (180 empty bands) on 16 vCPUs (AMD EPYC).", "Together these used 16 vCPU-hours."]}}